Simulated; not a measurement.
{"formula": "CuSnP2", "space_group": "I-42d", "property": "orbital make-up of the electronic states", "method": {"name": "r²SCAN, with Löwdin's projections of the states", "program": "our DFT code", "known_error": "In our tests on 61 crystals, our DFT code and VASP agreed within 0.05 eV on a centre and 1 point on a share nine times in ten, but another choice of orbitals often changes a share by 10 to 60% of itself, and typically moves a centre by 0.1 eV, or by 0.3 for an early metal's d and 0.7 for a metal's p."}, "notes": ["Our DFT code projects the states on free atoms' orbitals, made orthogonal by Löwdin's method, and our own script averages over energy, so counts and shares are approximate.", "A shell's centre is the mean energy of the middle 80% of its filled states, over all its element's atoms, and its marks are the means around their 10% and 90% points. Its count includes its share of the bonds, so a formally empty shell has one too.", "Energies are from the Fermi level, and states are counted down to −12 eV, or −17 for Sn 5s, Sn 5p and P 3p. A shell may have gaps between its marks, so its centre is a mean and needn't be a level. Weight in a distant band can pull a mark far out, and the centre too.", "Densities of states are of both spins, and are converged to about 5%, except beside narrow peaks and in dips. Those at the Fermi level are averaged over about 0.1 eV, so beside a steep edge they take in its tail.", "The rest of the states lies in shells that aren't named, such as most elements' outer s, or in no orbital, as between the atoms. Most metals' empty p shells aren't projected on, so their neighbours' counts and shares take in part of that weight.", "These states are calculated without spin–orbit coupling, which would split Sn 5p.", "The remaining notes are on the crystal's structure and ground state.", "r²SCAN puts grey tin, the reference for Sn, about 0.1 eV per atom too far below white tin, the metal (against the real difference in Mehl et al., arXiv:2010.07168). So a metal's formation energy can be about 0.1 eV too high for each Sn atom, as our fit to measured intermetallics also finds, with a wide scatter. That changes its energy above the hull only where elemental Sn is a competing phase."], "values": {"filled_shells": {"Cu 3d": {"electrons_per_atom": 9.6, "centre_eV": -3.17, "lower_mark_eV": -4.2, "upper_mark_eV": -1.5}, "Sn 5s": {"electrons_per_atom": 1.3, "centre_eV": -7.97, "lower_mark_eV": -12.0, "upper_mark_eV": -3.8}, "Sn 5p": {"electrons_per_atom": 2.2, "centre_eV": null, "lower_mark_eV": null, "upper_mark_eV": -1.2}, "P 3p": {"electrons_per_atom": 3.8, "centre_eV": -3.14, "lower_mark_eV": -6.1, "upper_mark_eV": -0.6}}, "states_at_the_fermi_level_per_eV_per_atom": 0.55, "mean_states_per_eV_per_atom_in_ranges_from_the_fermi_level": {"−1.5 to 0 eV": 0.56, "−0.3 to 0 eV": 0.52, "0 to 0.3 eV": 0.43, "0 to 1.5 eV": 0.17}, "shares_at_the_fermi_level_percent": {"P 3p": 63, "Cu 3d": 21, "Sn 5p": 7, "Sn 5s": 1, "the rest": 8}, "states_at_the_fermi_level_per_eV_per_atom_of_its_element": {"Cu 3d": 0.46, "Sn 5s": 0.023, "Sn 5p": 0.15, "P 3p": 0.69}}, "structure": {"cell": {"a": 5.498, "c": 11.142}, "sites": [["Cu", "4a", 0, 0, 0], ["Sn", "4b", 0, 0, 0.5], ["P", "8d", 0.2068, 0.25, 0.125]], "relaxed_in": "r²SCAN", "starting_structure": "a calculated one from the Alexandria database"}, "ground_state": {"method": "r²SCAN", "program": "our DFT code", "energy_above_hull_meV_per_atom": 85, "magnetic_order": "none"}, "notes_on_the_results": {"notes": ["Part of Sn 5p lies far down, among the s bands, which pull its lower mark down to −11.0 eV, and can pull its centre too, which comes out at −4.56 eV, so neither is given as a value.", "Within 1.5 eV of the Fermi level the density of states, per eV and atom and averaged over about 0.1 eV, is highest (0.73) at the lower end of that range. Within 1.5 eV of the Fermi level it is lowest (0.000) at the upper end of that range."]}, "run_times": {"this_property": ["Our DFT code, r²SCAN single point with density of states (8 atoms, 7×7×7 k-mesh, 13×13×13 k-mesh for the density of states): 27 s on 16 vCPUs (Intel Xeon)."]}}